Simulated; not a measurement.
{"formula": "Zn4MnO5", "space_group": "Cm", "property": "Bader charges", "method": {"name": "r²SCAN+U (U = 1.7 eV on Mn), with Bader's analysis of the density", "program": "our DFT code", "known_error": "In our tests on over 100 crystals, our DFT code's and VASP's mean charges of an element differed by 0.01 e in the median, and by about 0.3 e at most, in perchlorates, where our DFT code's match a calculation with all the electrons."}, "notes": ["Sites are numbered by element in the order of the structure's list, and are given only where an element's atoms differ by 0.05 e or more.", "A Bader charge is not an oxidation state: in a salt it's usually smaller, and in an alloy it also counts how the atoms share the space.", "Our own script averages the atoms' charges, and gives any maximum of the density on a bond between two like atoms of a non-metal or metalloid to those atoms.", "The remaining notes are on the crystal's structure and ground state.", "In our tests on oxides of divalent Mn or Ni, the gap in r²SCAN with a U was mostly too narrow, by up to 1.8 eV.", "r²SCAN+U can choose the wrong magnetic order, or give one to a crystal that really has none."], "structure": {"cell": {"a": 11.95, "b": 3.251, "c": 12.494, "beta": 93.35}, "sites": [["Zn", "2a", 0, 0, 0], ["Zn", "2a", 0.0651, 0, 0.3638], ["Zn", "2a", 0.2, 0, 0.5996], ["Zn", "2a", 0.3991, 0, 0.2001], ["Zn", "2a", 0.596, 0, 0.7975], ["Zn", "2a", 0.6638, 0, 0.1672], ["Zn", "2a", 0.7949, 0, 0.3957], ["Zn", "2a", 0.8639, 0, 0.766], ["Mn", "2a", 0.2653, 0, 0.9664], ["Mn", "2a", 0.4647, 0, 0.5628], ["O", "2a", 0.0153, 0, 0.8423], ["O", "2a", 0.1477, 0, 0.0792], ["O", "2a", 0.2153, 0, 0.4419], ["O", "2a", 0.3487, 0, 0.6773], ["O", "2a", 0.4217, 0, 0.0446], ["O", "2a", 0.5502, 0, 0.2752], ["O", "2a", 0.6203, 0, 0.6425], ["O", "2a", 0.7472, 0, 0.8698], ["O", "2a", 0.8162, 0, 0.2401], ["O", "2a", 0.9469, 0, 0.4662]], "relaxed_in": "r²SCAN+U (U = 1.7 eV on Mn)", "starting_structure": "a calculated one from the Materials Project"}, "values": {"mean_charges_e": {"Zn": 1.28, "Mn": 1.44, "O": -1.31}, "charges_of_unlike_sites_e": {"O1": -1.29, "O2": -1.32, "O3": -1.29, "O4": -1.32, "O5": -1.32, "O6": -1.28, "O7": -1.32, "O8": -1.36, "O9": -1.28, "O10": -1.36}, "mean_basin_volumes_Å3": {"Zn": 10.6, "Mn": 11.6, "O": 13.4}}, "ground_state": {"method": "r²SCAN+U", "program": "our DFT code", "energy_above_hull_meV_per_atom": 9, "magnetic_order": "antiferromagnetic"}, "notes_on_the_results": {"notes": ["The remaining notes are on the crystal's structure and ground state.", "The crystal's relaxation began in space group P1 with 20 atoms in the primitive cell, and ended within 0.03 Å of the higher symmetry of space group Cm."]}, "run_times": {"this_property": ["Our DFT code, r²SCAN+U single point with Bader charges (40 atoms, 96 k-points, spin-polarised): 2.5 min on 16 vCPUs (AMD EPYC)."]}}